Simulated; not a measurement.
{"formula": "Mg12In6Ga", "space_group": "R-3", "property": "relaxed structure and formation energy", "method": {"name": "r²SCAN", "program": "dft", "known_error": "On alloys and other crystals with few anions or none in our tests, it missed measured formation enthalpies by 0.05 eV per atom and volumes by 1.5% on average. Its competing phases and elements may have used any of our builds. Put on one zero, their energies agreed within 0.13 meV per atom in nine of ten, but about one magnetic run in fifty ended in another state."}, "notes": ["A learned potential took the relaxation's first steps, and DFT finished it. No distortion of lower symmetry was looked for, except any that an order of spins or orbitals brings, so the crystal may be unstable against one.", "The hull is built from a list of measured and predicted phases of these elements, in the same method. Most of those were relaxed by a learned potential and then loosely by DFT, which in a few left the potential's cell as it was.", "The states at the Fermi level are averaged over about 0.1 eV.", "A label such as Mg1 counts that element's sites, in the structure's order.", "The formation energy is relative to hcp Mg, tetragonal In and α-Ga.", "Our list of phases has no other structure of this formula, so none was compared."], "structure": {"cell": {"a": 10.776, "c": 12.994}, "sites": [["Mg", "18f", 0.0369, 0.1824, 0.8196], ["Mg", "18f", 0.0608, 0.8483, 0.4115], ["In", "18f", 0.0188, 0.4288, 0.7062], ["Ga", "3a", 0, 0, 0]], "relaxed_in": "r²SCAN", "before_relaxation": {"source": "a calculated one from the Alexandria database", "space_group": "R-3", "cell": {"a": 10.889, "c": 13.106}, "sites": [["Mg", "18f", 0.0366, 0.1818, 0.8185], ["Mg", "18f", 0.0609, 0.8495, 0.411], ["In", "18f", 0.0181, 0.4281, 0.7071], ["Ga", "3a", 0, 0, 0]]}}, "values": {"formation_energy_eV_per_atom": -0.045, "energy_above_hull_meV_per_atom": 94, "cohesive_energy_eV_per_atom": 2.03, "band_gap_eV": 0.0, "states_at_fermi_level_per_eV_per_atom": 0.41, "unenhanced_sommerfeld_coefficient_mJ_per_K2_per_mol_of_atoms": 0.97, "density_g_per_cm3": 4.0, "volume_Å3_per_atom": 22.93, "magnetic_order": "none", "dimensions_of_bonding": 3, "is_polar": false, "nearest_neighbours_Å": {"Mg–Ga": 2.96, "Mg–In": 2.97}, "neighbours": {"Mg1": "1 Ga at 2.96 Å, 6 Mg at 3.07 to 3.71 Å and 5 In (2 at 3.13, 1 at 3.17 and 2 at 3.30 Å)", "Mg2": "4 In at 2.97 to 3.11 Å and 8 Mg at 3.07 to 3.71 Å", "In": "9 Mg at 2.97 to 3.30 Å, 1 Ga at 3.10 Å and 2 In at 3.23 Å [distorted icosahedron]", "Ga": "6 Mg at 2.96 Å and 6 In at 3.10 Å [icosahedron]"}, "lowest_mixture_of_other_formulas": [{"formula": "Mg6In2Ga", "space_group": "P-62m", "share_of_atoms": 0.474, "formation_energy_eV_per_atom": -0.145, "structure_is_from": "Alexandria"}, {"formula": "Mg2In", "space_group": "P-62m", "share_of_atoms": 0.316, "formation_energy_eV_per_atom": -0.13, "structure_is_from": "the Materials Project"}, {"formula": "MgIn", "space_group": "P4/mmm", "share_of_atoms": 0.21, "formation_energy_eV_per_atom": -0.136, "structure_is_from": "the Materials Project"}], "energy_above_that_mixture_meV_per_atom": 94}, "notes_on_the_results": {"notes": ["No moments survive from a start with parallel spins."]}, "run_times": {"relaxation_and_ground_state": ["The learned potential PET-MAD, first guess at the structure, which DFT may not use (19 atoms): 11 s on 4 vCPUs (AMD EPYC).", "r²SCAN single point, 2 runs (19 atoms): 20 s (81 k-points, light settings) and 30 s (3×3×3 k-mesh, spin-polarised) on 4 vCPUs (Intel Xeon).", "r²SCAN single point, 2 runs (19 atoms): 9 s (81 k-points, spin-polarised, light settings) and 15 s (250 k-points) on 16 vCPUs (Intel Xeon).", "r²SCAN relaxation, 2 runs (19 atoms, 5 steps): 6 s (108 k-points) and 33 s (250 k-points) on 16 vCPUs.", "r²SCAN single point with band energies (19 atoms, 108 k-points, bands at 100 k-points): 23 s on 16 vCPUs (Intel Xeon).", "Together these used 27 vCPU-minutes."]}}